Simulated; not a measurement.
{"formula": "BaAgAs", "space_group": "P6_3/mmc", "property": "electronic permittivity and Born charges", "method": {"name": "HSE06 perturbation theory, with the ions held, on the structure from r²SCAN+rVV10", "program": "dft", "known_error": "In our tests of HSE06 on 19 crystals without moments, the electronic permittivity was typically 2% from the measured one, and at worst 35% too low."}, "notes": ["The indices and the reflectance, at normal incidence, hold well below the gap and above the vibrations, and the polarisability is by Clausius and Mossotti's relation. A single permittivity is a mean over directions, and the single index and the reflectance follow from the mean electronic permittivity. The principal indices are listed lowest first, and the birefringence is their spread.", "Tensors have x along a and y in the plane of a and b, and a Born tensor is that of the atom at its site's listed position, with a row for each direction of the field.", "The structure's stability wasn't tested in HSE06."], "caution": "Some of these results are doubtful; see the notes after them.", "structure": {"cell": {"a": 4.607, "c": 8.91}, "sites": [["Ba", "2a", 0, 0, 0], ["Ag", "2c", "1/3", "2/3", 0.25], ["As", "2d", "1/3", "2/3", 0.75]], "relaxed_in": "r²SCAN+rVV10", "starting_structure": "a measured one from the Crystallography Open Database"}, "values": {"electronic_permittivity": 11.1, "refractive_index": 3.33, "principal_refractive_indices": [2.827, 3.552, 3.552], "birefringence": 0.725, "reflectance_below_the_gap": 0.289, "electronic_polarisability_Å3_per_formula_unit": 15.1, "electronic_permittivity_tensor": [[12.6, 0, 0], [0, 12.6, 0], [0, 0, 7.99]], "born_charges_e": [{"site": "Ba", "mean": 2.65, "tensor": [[2.45, 0, 0], [0, 2.45, 0], [0, 0, 3.05]]}, {"site": "Ag", "mean": 0.66, "tensor": [[1.14, 0, 0], [0, 1.14, 0], [0, 0, -0.31]]}, {"site": "As", "mean": -3.31, "tensor": [[-3.59, 0, 0], [0, -3.59, 0], [0, 0, -2.74]]}]}, "ground_state": {"method": "r²SCAN+rVV10", "program": "dft", "energy_above_hull_meV_per_atom": 0, "magnetic_order": "none"}, "notes_on_the_results": {"notes": ["Where the gap without exact exchange is narrow or closed, as it is here, HSE06's electronic permittivity can be far off.", "The remaining notes are on the crystal's structure and ground state.", "In r²SCAN+rVV10, a gap as narrow as this crystal's is often half the real one, or less."]}, "run_times": {"this_property": ["HSE06 single point (6 atoms, 75 k-points): 13 s on 16 vCPUs (AMD EPYC).", "HSE06 DFPT permittivity and Born charges with their ground state (6 atoms, 75 k-points, 400-point non-uniform k-mesh for the field's response in a reduced basis, 18-point k-mesh for the exact exchange in that response): 5.5 min on 32 vCPUs (AMD EPYC).", "Together these used 3.0 vCPU-hours."]}}